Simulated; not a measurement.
{"formula": "TiCo6P4", "space_group": "P-6m2", "property": "orbital make-up of the electronic states", "method": {"name": "r²SCAN, with Löwdin's projections of the states", "program": "our DFT code", "known_error": "In our tests on 61 crystals, our DFT code and VASP agreed within 0.05 eV on a centre and 1 point on a share nine times in ten, but another choice of orbitals often changes a share by 10 to 60% of itself, and typically moves a centre by 0.1 eV, or by 0.3 for an early metal's d and 0.7 for a metal's p."}, "notes": ["Our DFT code projects the states on free atoms' orbitals, made orthogonal by Löwdin's method, and our own script averages over energy, so counts and shares are approximate.", "A shell's centre is the mean energy of the middle 80% of its filled states, over all its element's atoms, and its marks are the means around their 10% and 90% points. Its count includes its share of the bonds, so a formally empty shell has one too.", "Energies are from the Fermi level, and states are counted down to −12 eV, or −17 for Ti 3d and P 3p. A shell may have gaps between its marks, so its centre is a mean and needn't be a level. Weight in a distant band can pull a mark far out, and the centre too.", "Densities of states are of both spins, and are converged to about 5%, except beside narrow peaks and in dips. Those at the Fermi level are averaged over about 0.1 eV, so beside a steep edge they take in its tail.", "The rest of the states lies in shells that aren't named, such as most elements' outer s, or in no orbital, as between the atoms. Most metals' empty p shells aren't projected on, so their neighbours' counts and shares take in part of that weight.", "The remaining notes are on the crystal's structure and ground state.", "r²SCAN puts the magnetic metals Cr, Fe and Co too low in energy beside many of their compounds, so one that has been made can seem unstable, most of all where that element is among its competing phases.", "r²SCAN can give a metal moments that are too large, or that the real one lacks, and can choose the wrong order."], "values": {"filled_shells": {"Ti 3d": {"electrons_per_atom": 3.0, "centre_eV": -2.62, "lower_mark_eV": -7.0, "upper_mark_eV": -0.3}, "Co 3d": {"electrons_per_atom": 7.9, "centre_eV": -2.5, "lower_mark_eV": -5.2, "upper_mark_eV": -1.0}, "P 3p": {"electrons_per_atom": 3.7, "centre_eV": -5.75, "lower_mark_eV": -8.0, "upper_mark_eV": -2.7}}, "states_at_the_fermi_level_per_eV_per_atom": 0.32, "mean_states_per_eV_per_atom_in_ranges_from_the_fermi_level": {"−1.5 to 0 eV": 0.86, "−0.3 to 0 eV": 0.4, "0 to 0.3 eV": 0.41, "0 to 1.5 eV": 0.66}, "shares_at_the_fermi_level_percent": {"Co 3d": 54, "Ti 3d": 32, "P 3p": 11, "the rest": 4}, "states_at_the_fermi_level_per_eV_per_atom_of_its_element": {"Ti 3d": 1.13, "Co 3d": 0.32, "P 3p": 0.098}}, "structure": {"cell": {"a": 6.446, "c": 3.387}, "sites": [["Ti", "1a", 0, 0, 0], ["Co", "3j", 0.534, 0.466, 0], ["Co", "3k", 0.1986, 0.8014, 0.5], ["P", "1c", "1/3", "2/3", 0], ["P", "3k", 0.8154, 0.1846, 0.5]], "relaxed_in": "r²SCAN", "starting_structure": "a calculated one, made by putting other elements into a structure from the Materials Project or the Crystallography Open Database and relaxing it with the learned potential PET-OMat"}, "ground_state": {"method": "r²SCAN", "program": "our DFT code", "energy_above_hull_meV_per_atom": 32, "magnetic_order": "ferromagnetic"}, "notes_on_the_results": {"notes": ["Within 1.5 eV of the Fermi level the density of states, per eV and atom and averaged over about 0.1 eV, is highest (1.61) at −1.20 eV. It stays above half of that from −2.53 to −0.88 eV, which reaches beyond those 1.5 eV. Within 1.5 eV of the Fermi level it is lowest (0.31) at +0.05 eV."]}, "run_times": {"this_property": ["Our DFT code, r²SCAN single point with density of states (11 atoms, 539 k-points, 2,736-point k-mesh for the density of states, spin-polarised): 67 s on 16 vCPUs (AMD EPYC)."]}}